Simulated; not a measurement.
{"formula": "ZrAu2", "space_group": "I4/mmm", "property": "phonon-limited electrical resistivity", "method": {"name": "An attempt at harmonic phonons and their coupling to each spin's electrons by linear response in PBEsol, without spin–orbit coupling", "program": "dft", "known_error": "It leaves out magnons and disorder of the spins, and in our tests it gave 0.24 to 0.79 times the measured resistivities of seven magnets that are ordered at 300 K, and Fe's current a polarisation of 21%, against 77% measured in a film (arXiv:2412.20531)."}, "notes": ["It's in PBEsol since the DFT code's linear response in r²SCAN doesn't take magnets."], "caution": "The crystal's structure or ground state is in some doubt; see the notes after the results.", "structure": {"cell": {"a": 3.572, "c": 8.819}, "sites": [["Zr", "2a", 0, 0, 0], ["Au", "4e", 0, 0, 0.3317]], "relaxed_in": "r²SCAN", "starting_structure": "a calculated one from the Materials Project"}, "values": {"resistivity_300K_microohm_cm": null}, "ground_state": {"method": "r²SCAN", "program": "dft", "energy_above_hull_meV_per_atom": 0, "magnetic_order": "antiferromagnetic", "kind_of_order_is_decided_in_this_method": false}, "notes_on_the_results": {"notes": ["No value is given. PBEsol loses its moments, so the response would be of another state than the ground state's. Either state may be the real one.", "The remaining notes are on the crystal's structure and ground state.", "The magnetic order is undecided, since the lowest states are too close to rank with confidence. DFT often gives a metal weak moments that the real one lacks, so this one's may not be real."]}, "run_times": {"this_property": ["PBEsol single point, 3 runs (6 atoms): from 7 s (100 k-points, spin-polarised) to 12 s (784 k-points, spin-polarised) on 4 vCPUs (AMD EPYC), summing to 27 s.", "PBEsol relaxation (6 atoms, 384 k-points, 5 steps): 10 s on 4 vCPUs (AMD EPYC).", "Together these used 2.5 vCPU-minutes."]}}